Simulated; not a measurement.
{"series": "on AlN(10-10), with one NH₂ on each top Al and one H on each top N: M(NMe₂)₄ binds at N–H and loses NMe₂ as HNMe₂", "what_changes": "the central atom M", "about": "These values are gathered from the members' own records, and the series may have further members that aren't given here. A pair of members is compared in the methods that have both. The methods disagree on it if two put it in opposite orders, each by more than any stated margin, and it's otherwise too close to tell if one is within that margin. Signs are counted likewise. A percentage is null where the mean size is within the margin. Agreement between methods doesn't show that they're right.", "quantities": [{"quantity": "the barrier from the lowest earlier minimum on the surface to the saddle, in eV", "methods_and_checks": ["Plane-wave PAW DFT on slabs in the DFT code, with no zero-point terms. A learned potential proposed the structures, r²SCAN+rVV10 converged them, and any other method is a single point on those. This sort of step missed our check against measurements. Against 4 measured apparent activation energies, of silanes with silica's OH and of water with Al–CH₃, with zero-point terms added, r²SCAN+rVV10 was off by 0.27 eV on average (31% of their mean size), and too low in 2. On the same structures the error was 0.26 eV (30%) in HSE06-D3(BJ), 0.28 eV (33%) in rev-vdW-DF2, 0.48 eV (56%) in RPBE. Of 5 differences over 0.3 eV between those cases, r²SCAN+rVV10 had the right sign in 3, and was off by 0.45 eV (55%) on average. One reference was measured in supercritical CO₂, and one is our slope through two measured rates. No barrier of a metal precursor, or on a nitride, was checked. As a rough test of energies, one molecule's ligand exchanges in r²SCAN+rVV10 released this share of a whole cycle's measured heat, which includes the film's condensation: 72% for Al₂O₃. RPBE has no dispersion term, so can put a state that dispersion binds, as it does a large adsorbed molecule, far too high. The methods' agreement is therefore also counted without it."], "members": [{"member": "Hf", "note": "Its own record lists a doubt.", "r²SCAN+rVV10": 0.71, "HSE06-D3(BJ)": 0.73, "rev-vdW-DF2": 0.79, "RPBE": 1.3, "ωB97M-V": 0.69}, {"member": "Sn", "note": "Its own record lists a doubt.", "r²SCAN+rVV10": 0.78, "HSE06-D3(BJ)": 0.98, "rev-vdW-DF2": 1.02, "RPBE": 2.41, "ωB97M-V": 1.01}], "agreement": {"margin": 0.03, "all methods but RPBE": {"on_each_member's_sign": {"agree": 2, "disagree": 0}, "on_each_pair's_order": {"agree": 1, "disagree": 0}}, "all methods": {"on_each_member's_sign": {"agree": 2, "disagree": 0}, "on_each_pair's_order": {"agree": 1, "disagree": 0}}, "HSE06-D3(BJ) against r²SCAN+rVV10": {"on_each_member's_sign": {"agree": 2, "disagree": 0}, "on_each_pair's_order": {"agree": 1, "disagree": 0}, "mean_difference": 0.11, "mean_absolute_difference_as_percent_of_the_mean_size": 14.8, "mean_absolute_difference_in_changes_between_members_as_percent_of_their_mean_size": 257.1}, "rev-vdW-DF2 against r²SCAN+rVV10": {"on_each_member's_sign": {"agree": 2, "disagree": 0}, "on_each_pair's_order": {"agree": 1, "disagree": 0}, "mean_difference": 0.16, "mean_absolute_difference_as_percent_of_the_mean_size": 21.5, "mean_absolute_difference_in_changes_between_members_as_percent_of_their_mean_size": 228.6}, "ωB97M-V against r²SCAN+rVV10": {"on_each_member's_sign": {"agree": 2, "disagree": 0}, "on_each_pair's_order": {"agree": 1, "disagree": 0}, "mean_difference": 0.105, "mean_absolute_difference_as_percent_of_the_mean_size": 16.8, "mean_absolute_difference_in_changes_between_members_as_percent_of_their_mean_size": 357.1}, "RPBE against r²SCAN+rVV10": {"on_each_member's_sign": {"agree": 2, "disagree": 0}, "on_each_pair's_order": {"agree": 1, "disagree": 0}, "mean_difference": 1.11, "mean_absolute_difference_as_percent_of_the_mean_size": 149.0, "mean_absolute_difference_in_changes_between_members_as_percent_of_their_mean_size": 1485.7}}}, {"quantity": "the largest rise on the whole way from the reactants to the products, any desorption included, in eV", "methods_and_checks": ["Plane-wave PAW DFT on slabs in the DFT code, with no zero-point terms. A learned potential proposed the structures, r²SCAN+rVV10 converged them, and any other method is a single point on those. This sort of step missed our check against measurements. Against 4 measured apparent activation energies, of silanes with silica's OH and of water with Al–CH₃, with zero-point terms added, r²SCAN+rVV10 was off by 0.27 eV on average (31% of their mean size), and too low in 2. On the same structures the error was 0.26 eV (30%) in HSE06-D3(BJ), 0.28 eV (33%) in rev-vdW-DF2, 0.48 eV (56%) in RPBE. Of 5 differences over 0.3 eV between those cases, r²SCAN+rVV10 had the right sign in 3, and was off by 0.45 eV (55%) on average. One reference was measured in supercritical CO₂, and one is our slope through two measured rates. No barrier of a metal precursor, or on a nitride, was checked. As a rough test of energies, one molecule's ligand exchanges in r²SCAN+rVV10 released this share of a whole cycle's measured heat, which includes the film's condensation: 72% for Al₂O₃. RPBE has no dispersion term, so can put a state that dispersion binds, as it does a large adsorbed molecule, far too high. The methods' agreement is therefore also counted without it."], "members": [{"member": "Hf", "note": "Its own record lists a doubt.", "r²SCAN+rVV10": 0.71, "HSE06-D3(BJ)": 0.73, "rev-vdW-DF2": 0.79, "RPBE": 2.53, "ωB97M-V": 0.69}, {"member": "Sn", "note": "Its own record lists a doubt.", "r²SCAN+rVV10": 0.78, "HSE06-D3(BJ)": 0.98, "rev-vdW-DF2": 1.02, "RPBE": 3.08, "ωB97M-V": 1.01}], "agreement": {"margin": 0.03, "all methods but RPBE": {"on_each_member's_sign": {"agree": 2, "disagree": 0}, "on_each_pair's_order": {"agree": 1, "disagree": 0}}, "all methods": {"on_each_member's_sign": {"agree": 2, "disagree": 0}, "on_each_pair's_order": {"agree": 1, "disagree": 0}}, "HSE06-D3(BJ) against r²SCAN+rVV10": {"on_each_member's_sign": {"agree": 2, "disagree": 0}, "on_each_pair's_order": {"agree": 1, "disagree": 0}, "mean_difference": 0.11, "mean_absolute_difference_as_percent_of_the_mean_size": 14.8, "mean_absolute_difference_in_changes_between_members_as_percent_of_their_mean_size": 257.1}, "rev-vdW-DF2 against r²SCAN+rVV10": {"on_each_member's_sign": {"agree": 2, "disagree": 0}, "on_each_pair's_order": {"agree": 1, "disagree": 0}, "mean_difference": 0.16, "mean_absolute_difference_as_percent_of_the_mean_size": 21.5, "mean_absolute_difference_in_changes_between_members_as_percent_of_their_mean_size": 228.6}, "ωB97M-V against r²SCAN+rVV10": {"on_each_member's_sign": {"agree": 2, "disagree": 0}, "on_each_pair's_order": {"agree": 1, "disagree": 0}, "mean_difference": 0.105, "mean_absolute_difference_as_percent_of_the_mean_size": 16.8, "mean_absolute_difference_in_changes_between_members_as_percent_of_their_mean_size": 357.1}, "RPBE against r²SCAN+rVV10": {"on_each_member's_sign": {"agree": 2, "disagree": 0}, "on_each_pair's_order": {"agree": 1, "disagree": 0}, "mean_difference": 2.06, "mean_absolute_difference_as_percent_of_the_mean_size": 276.5, "mean_absolute_difference_in_changes_between_members_as_percent_of_their_mean_size": 685.7}}}, {"quantity": "the saddle's energy from the gas, in eV", "methods_and_checks": ["Plane-wave PAW DFT on slabs in the DFT code, with no zero-point terms. A learned potential proposed the structures, r²SCAN+rVV10 converged them, and any other method is a single point on those. This sort of step missed our check against measurements. Against 4 measured apparent activation energies, of silanes with silica's OH and of water with Al–CH₃, with zero-point terms added, r²SCAN+rVV10 was off by 0.27 eV on average (31% of their mean size), and too low in 2. On the same structures the error was 0.26 eV (30%) in HSE06-D3(BJ), 0.28 eV (33%) in rev-vdW-DF2, 0.48 eV (56%) in RPBE. Of 5 differences over 0.3 eV between those cases, r²SCAN+rVV10 had the right sign in 3, and was off by 0.45 eV (55%) on average. One reference was measured in supercritical CO₂, and one is our slope through two measured rates. No barrier of a metal precursor, or on a nitride, was checked. As a rough test of energies, one molecule's ligand exchanges in r²SCAN+rVV10 released this share of a whole cycle's measured heat, which includes the film's condensation: 72% for Al₂O₃. RPBE has no dispersion term, so can put a state that dispersion binds, as it does a large adsorbed molecule, far too high. The methods' agreement is therefore also counted without it."], "members": [{"member": "Hf", "note": "Its own record lists a doubt.", "r²SCAN+rVV10": -0.38, "HSE06-D3(BJ)": -0.41, "rev-vdW-DF2": -0.03, "RPBE": 2.53, "ωB97M-V": -0.48}, {"member": "Sn", "note": "Its own record lists a doubt.", "r²SCAN+rVV10": -0.09, "HSE06-D3(BJ)": 0.03, "rev-vdW-DF2": 0.28, "RPBE": 3.08, "ωB97M-V": 0.07}], "agreement": {"margin": 0.03, "all methods but RPBE": {"on_each_member's_sign": {"agree": 0, "disagree": 1, "too_close_to_tell": 1}, "on_each_pair's_order": {"agree": 1, "disagree": 0}}, "all methods": {"on_each_member's_sign": {"agree": 0, "disagree": 2}, "on_each_pair's_order": {"agree": 1, "disagree": 0}}, "HSE06-D3(BJ) against r²SCAN+rVV10": {"on_each_member's_sign": {"agree": 1, "disagree": 0, "too_close_to_tell": 1}, "on_each_pair's_order": {"agree": 1, "disagree": 0}, "mean_difference": 0.045, "mean_absolute_difference_as_percent_of_the_mean_size": 31.9, "mean_absolute_difference_in_changes_between_members_as_percent_of_their_mean_size": 51.7}, "rev-vdW-DF2 against r²SCAN+rVV10": {"on_each_member's_sign": {"agree": 0, "disagree": 1, "too_close_to_tell": 1}, "on_each_pair's_order": {"agree": 1, "disagree": 0}, "mean_difference": 0.36, "mean_absolute_difference_as_percent_of_the_mean_size": 153.2, "mean_absolute_difference_in_changes_between_members_as_percent_of_their_mean_size": 6.9}, "ωB97M-V against r²SCAN+rVV10": {"on_each_member's_sign": {"agree": 1, "disagree": 1}, "on_each_pair's_order": {"agree": 1, "disagree": 0}, "mean_difference": 0.03, "mean_absolute_difference_as_percent_of_the_mean_size": 55.3, "mean_absolute_difference_in_changes_between_members_as_percent_of_their_mean_size": 89.7}, "RPBE against r²SCAN+rVV10": {"on_each_member's_sign": {"agree": 0, "disagree": 2}, "on_each_pair's_order": {"agree": 1, "disagree": 0}, "mean_difference": 3.04, "mean_absolute_difference_as_percent_of_the_mean_size": 1293.6, "mean_absolute_difference_in_changes_between_members_as_percent_of_their_mean_size": 89.7}}}, {"quantity": "the adsorption energy, in eV", "methods_and_checks": ["Plane-wave PAW DFT on slabs in the DFT code, with no zero-point terms. A learned potential proposed the structures, r²SCAN+rVV10 converged them, and any other method is a single point on those. This sort of step missed our check against measurements. Against 4 measured apparent activation energies, of silanes with silica's OH and of water with Al–CH₃, with zero-point terms added, r²SCAN+rVV10 was off by 0.27 eV on average (31% of their mean size), and too low in 2. On the same structures the error was 0.26 eV (30%) in HSE06-D3(BJ), 0.28 eV (33%) in rev-vdW-DF2, 0.48 eV (56%) in RPBE. Of 5 differences over 0.3 eV between those cases, r²SCAN+rVV10 had the right sign in 3, and was off by 0.45 eV (55%) on average. One reference was measured in supercritical CO₂, and one is our slope through two measured rates. No barrier of a metal precursor, or on a nitride, was checked. As a rough test of energies, one molecule's ligand exchanges in r²SCAN+rVV10 released this share of a whole cycle's measured heat, which includes the film's condensation: 72% for Al₂O₃. RPBE has no dispersion term, so can put a state that dispersion binds, as it does a large adsorbed molecule, far too high. The methods' agreement is therefore also counted without it."], "members": [{"member": "Hf", "note": "Its own record lists a doubt.", "r²SCAN+rVV10": -1.09, "HSE06-D3(BJ)": -1.14, "rev-vdW-DF2": -0.82, "RPBE": 1.23, "ωB97M-V": -1.17}, {"member": "Sn", "note": "Its own record lists a doubt.", "r²SCAN+rVV10": -0.87, "HSE06-D3(BJ)": -0.94, "rev-vdW-DF2": -0.73, "RPBE": 0.66, "ωB97M-V": -0.94}], "agreement": {"margin": 0.03, "all methods but RPBE": {"on_each_member's_sign": {"agree": 2, "disagree": 0}, "on_each_pair's_order": {"agree": 1, "disagree": 0}}, "all methods": {"on_each_member's_sign": {"agree": 0, "disagree": 2}, "on_each_pair's_order": {"agree": 0, "disagree": 1}}, "HSE06-D3(BJ) against r²SCAN+rVV10": {"on_each_member's_sign": {"agree": 2, "disagree": 0}, "on_each_pair's_order": {"agree": 1, "disagree": 0}, "mean_difference": -0.06, "mean_absolute_difference_as_percent_of_the_mean_size": 6.1, "mean_absolute_difference_in_changes_between_members_as_percent_of_their_mean_size": 9.1}, "rev-vdW-DF2 against r²SCAN+rVV10": {"on_each_member's_sign": {"agree": 2, "disagree": 0}, "on_each_pair's_order": {"agree": 1, "disagree": 0}, "mean_difference": 0.205, "mean_absolute_difference_as_percent_of_the_mean_size": 20.9, "mean_absolute_difference_in_changes_between_members_as_percent_of_their_mean_size": 59.1}, "ωB97M-V against r²SCAN+rVV10": {"on_each_member's_sign": {"agree": 2, "disagree": 0}, "on_each_pair's_order": {"agree": 1, "disagree": 0}, "mean_difference": -0.075, "mean_absolute_difference_as_percent_of_the_mean_size": 7.7, "mean_absolute_difference_in_changes_between_members_as_percent_of_their_mean_size": 4.5}, "RPBE against r²SCAN+rVV10": {"on_each_member's_sign": {"agree": 0, "disagree": 2}, "on_each_pair's_order": {"agree": 0, "disagree": 1}, "mean_difference": 1.93, "mean_absolute_difference_as_percent_of_the_mean_size": 196.4, "mean_absolute_difference_in_changes_between_members_as_percent_of_their_mean_size": 359.1}}}, {"quantity": "the reaction energy, in eV", "methods_and_checks": ["Plane-wave PAW DFT on slabs in the DFT code, with no zero-point terms. A learned potential proposed the structures, r²SCAN+rVV10 converged them, and any other method is a single point on those. This sort of step missed our check against measurements. Against 4 measured apparent activation energies, of silanes with silica's OH and of water with Al–CH₃, with zero-point terms added, r²SCAN+rVV10 was off by 0.27 eV on average (31% of their mean size), and too low in 2. On the same structures the error was 0.26 eV (30%) in HSE06-D3(BJ), 0.28 eV (33%) in rev-vdW-DF2, 0.48 eV (56%) in RPBE. Of 5 differences over 0.3 eV between those cases, r²SCAN+rVV10 had the right sign in 3, and was off by 0.45 eV (55%) on average. One reference was measured in supercritical CO₂, and one is our slope through two measured rates. No barrier of a metal precursor, or on a nitride, was checked. As a rough test of energies, one molecule's ligand exchanges in r²SCAN+rVV10 released this share of a whole cycle's measured heat, which includes the film's condensation: 72% for Al₂O₃. RPBE has no dispersion term, so can put a state that dispersion binds, as it does a large adsorbed molecule, far too high. The methods' agreement is therefore also counted without it."], "members": [{"member": "Hf", "note": "Its own record lists a doubt.", "r²SCAN+rVV10": -0.89, "HSE06-D3(BJ)": -1.07, "rev-vdW-DF2": -0.67, "RPBE": 0.56, "ωB97M-V": -1.04}, {"member": "Sn", "note": "Its own record lists a doubt.", "r²SCAN+rVV10": -0.83, "HSE06-D3(BJ)": -0.89, "rev-vdW-DF2": -0.6, "RPBE": 0.73, "ωB97M-V": -0.85}], "agreement": {"margin": 0.03, "all methods but RPBE": {"on_each_member's_sign": {"agree": 2, "disagree": 0}, "on_each_pair's_order": {"agree": 1, "disagree": 0}}, "all methods": {"on_each_member's_sign": {"agree": 0, "disagree": 2}, "on_each_pair's_order": {"agree": 1, "disagree": 0}}, "HSE06-D3(BJ) against r²SCAN+rVV10": {"on_each_member's_sign": {"agree": 2, "disagree": 0}, "on_each_pair's_order": {"agree": 1, "disagree": 0}, "mean_difference": -0.12, "mean_absolute_difference_as_percent_of_the_mean_size": 14.0, "mean_absolute_difference_in_changes_between_members_as_percent_of_their_mean_size": 200.0}, "rev-vdW-DF2 against r²SCAN+rVV10": {"on_each_member's_sign": {"agree": 2, "disagree": 0}, "on_each_pair's_order": {"agree": 1, "disagree": 0}, "mean_difference": 0.225, "mean_absolute_difference_as_percent_of_the_mean_size": 26.2, "mean_absolute_difference_in_changes_between_members_as_percent_of_their_mean_size": 16.7}, "ωB97M-V against r²SCAN+rVV10": {"on_each_member's_sign": {"agree": 2, "disagree": 0}, "on_each_pair's_order": {"agree": 1, "disagree": 0}, "mean_difference": -0.085, "mean_absolute_difference_as_percent_of_the_mean_size": 9.9, "mean_absolute_difference_in_changes_between_members_as_percent_of_their_mean_size": 216.7}, "RPBE against r²SCAN+rVV10": {"on_each_member's_sign": {"agree": 0, "disagree": 2}, "on_each_pair's_order": {"agree": 1, "disagree": 0}, "mean_difference": 1.51, "mean_absolute_difference_as_percent_of_the_mean_size": 175.0, "mean_absolute_difference_in_changes_between_members_as_percent_of_their_mean_size": 183.3}}}]}